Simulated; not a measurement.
{"formula": "Cs2Al2O(PO4)2", "space_group": "P-1", "property": "Bader charges", "method": {"name": "r²SCAN, with Bader's analysis of the density", "program": "our DFT code", "known_error": "In our tests on over 100 crystals, our DFT code's and VASP's mean charges of an element differed by 0.01 e in the median, and by about 0.3 e at most, in perchlorates, where our DFT code's match a calculation with all the electrons."}, "notes": ["Sites are numbered by element in the order of the structure's list, and are given only where an element's atoms differ by 0.05 e or more.", "A Bader charge is not an oxidation state: in a salt it's usually smaller, and in an alloy it also counts how the atoms share the space.", "Our own script averages the atoms' charges, and gives any maximum of the density on a bond between two like atoms of a non-metal or metalloid to those atoms.", "The remaining notes are on the crystal's structure and ground state.", "The gap in r²SCAN is typically 20 to 30% too narrow, by our tests."], "structure": {"cell": {"a": 4.928, "b": 7.148, "c": 8.073, "alpha": 96.43, "beta": 106.9, "gamma": 108.73}, "sites": [["Cs", "2i", 0.2278, 0.7983, 0.6504], ["Al", "2i", 0.1525, 0.2362, 0.969], ["P", "2i", 0.384, 0.6488, 0.2256], ["O", "1a", 0, 0, 0], ["O", "2i", 0.0893, 0.696, 0.2002], ["O", "2i", 0.2804, 0.4143, 0.1724], ["O", "2i", 0.4001, 0.2643, 0.5876], ["O", "2i", 0.4805, 0.2605, 0.9125]], "relaxed_in": "r²SCAN", "starting_structure": "a calculated one from the Materials Project"}, "values": {"mean_charges_e": {"Cs": 0.91, "Al": 2.59, "P": 3.89, "O": -1.64}, "charges_of_unlike_sites_e": {"O1": -1.69, "O2": -1.65, "O3": -1.65, "O4": -1.58, "O5": -1.65}, "mean_basin_volumes_Å3": {"Cs": 37.0, "Al": 3.5, "P": 2.8, "O": 18.2}}, "ground_state": {"method": "r²SCAN", "program": "our DFT code", "energy_above_hull_meV_per_atom": 0, "magnetic_order": "none"}, "run_times": {"this_property": ["Our DFT code, r²SCAN single point with Bader charges (15 atoms, 168 k-points): 14 s on 16 vCPUs (AMD EPYC)."]}}